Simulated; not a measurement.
{"formula": "KPdF6", "space_group": "R-3m", "property": "relaxed structure and formation energy", "method": {"name": "r²SCAN", "program": "dft", "known_error": "On oxides and halides in our tests, it missed measured formation enthalpies by 0.07 eV per atom and volumes by 1% on average. Its competing phases and elements may have used any of our builds. Put on one zero, their energies agreed within 0.13 meV per atom in nine of ten, but about one magnetic run in fifty ended in another state."}, "notes": ["A learned potential took the relaxation's first steps, and DFT finished it. No distortion of lower symmetry was looked for, except any that an order of spins or orbitals brings, so the crystal may be unstable against one.", "The hull is built from a list of measured and predicted phases of these elements, in the same method. Most of those were relaxed by a learned potential and then loosely by DFT, which in a few left the potential's cell as it was.", "In our tests the cohesive energies of 22 transition metals missed by 0.4 eV per atom on average, and a compound carries its elements' errors in proportion.", "The states at the Fermi level are averaged over about 0.1 eV.", "The formation energy is relative to bcc K, fcc Pd (ferromagnetic in r²SCAN, unlike the real metal; the moments lower that metal by about 10 meV per Pd atom) and F₂ molecules.", "Our list of phases has no other structure of this formula, so none was compared.", "Without a U, r²SCAN can turn an insulating oxide or halide with moments into a metal.", "r²SCAN can give a metal moments that are too large, or that the real one lacks, and can choose the wrong order."], "caution": "Some of these results are doubtful; see the notes after them.", "structure": {"cell": {"a": 7.453, "c": 7.222}, "sites": [["K", "3a", 0, 0, 0], ["Pd", "3b", 0, 0, 0.5], ["F", "18h", 0.1173, 0.8827, 0.6539]], "relaxed_in": "r²SCAN", "before_relaxation": {"source": "a calculated one, made by putting other elements into a structure from the Materials Project or the Crystallography Open Database and relaxing it with the learned potential PET-OMat", "space_group": "R-3m", "cell": {"a": 7.681, "c": 7.413}, "sites": [["K", "3a", 0, 0, 0], ["Pd", "3b", 0, 0, 0.5], ["F", "18h", 0.115, 0.885, 0.6524]]}}, "values": {"formation_energy_eV_per_atom": -1.78, "energy_above_hull_meV_per_atom": 0, "cohesive_energy_eV_per_atom": 3.06, "band_gap_eV": 0.0, "states_at_fermi_level_per_eV_per_atom": 0.48, "unenhanced_sommerfeld_coefficient_mJ_per_K2_per_mol_of_atoms": 1.13, "density_g_per_cm3": 3.72, "volume_Å3_per_atom": 14.48, "magnetic_order": "ferromagnetic", "kind_of_order_is_decided_in_this_method": true, "net_moment_μB_per_formula_unit": 1.0, "dimensions_of_bonding": 3, "is_polar": false, "nearest_neighbours_Å": {"Pd–F": 1.88, "K–F": 2.79}, "neighbours": {"K": "12 F (6 at 2.79 and 6 at 2.92 Å)", "Pd": "6 F at 1.88 Å [PdF₆ octahedron]", "F": "1 Pd at 1.88 Å and 2 K at 2.79 and 2.92 Å"}, "shortest_distances_of_other_pairs_Å": {"K–Pd": 3.61}, "lowest_mixture_of_other_formulas": [{"formula": "KPdF5", "space_group": "P2_12_12_1", "share_of_atoms": 0.875, "formation_energy_eV_per_atom": -2.017, "structure_is_by_analogy": true}, {"formula": "F2", "space_group": "C2/c", "share_of_atoms": 0.125, "formation_energy_eV_per_atom": -0.048, "structure_is_from": "the Materials Project"}], "energy_above_that_mixture_meV_per_atom": -9}, "notes_on_the_results": {"notes": ["The relaxed crystal is itself among the listed phases, one from Alexandria.", "The Pd ions lie on a symmetry axis and, by a rough count from the net moment, may have their d level partly filled. Uniform strains that split it led to no clearly lower state, but no run started from a Jahn–Teller distortion that alternates from ion to ion. So r²SCAN could have missed a gap that needs such a distortion, or an order of the orbitals or charges."]}, "run_times": {"relaxation_and_ground_state": ["The learned potential PET-MAD, first guess at the structure, which DFT may not use (8 atoms): 9 s on 4 vCPUs (AMD EPYC).", "r²SCAN single point, 12 runs: from 5 s (8 atoms, 160 k-points, light settings) to 41 s (8 atoms, 1,024 k-points, spin-polarised) on 4 vCPUs, summing to 2.9 min.", "r²SCAN single point, 3 runs (spin-polarised): from 8 s (32 atoms, 48 k-points, light settings) to 82 s (32 atoms, 256 k-points) on 16 vCPUs, summing to 1.8 min.", "r²SCAN relaxation, 2 runs (spin-polarised, 6 steps): 8 s (8 atoms, 325 k-points) and 31 s (16 atoms, 512 k-points) on 16 vCPUs (AMD EPYC).", "r²SCAN single point with band energies, 2 runs (8 atoms, 1,024 k-points, spin-polarised): 13 s (bands at 9 k-points) and 61 s (bands at 226 k-points) on 4 vCPUs.", "Together these used 56 vCPU-minutes."]}}